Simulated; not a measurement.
{"formula": "BiSbO4", "space_group": "C2/c", "property": "band gap", "method": {"name": "HSE06, without phonons or spin–orbit coupling, but for the values that name the coupling", "program": "dft", "known_error": "In our tests on 56 compounds of Tl, Pb or Bi, HSE06 without spin–orbit coupling missed the measured gap by 0.5 eV on average, and was usually too wide."}, "notes": ["HSE06's band edges were sought on its k-mesh, at points where the ground state's bands lie at or near their edges, and where its own levels pointed to a narrower gap. So a place that symmetry doesn't fix is usually taken from those bands, and is only rough.", "The change that spin–orbit coupling makes to the gap is from HSE06 made self-consistent with it.", "In our tests on 16 gaps under 4 eV, HSE06 with the coupling was 0.2 eV narrower than measured on average, and it can be 1 eV narrower in an ionic crystal.", "Coordinates of k are in the reciprocal axes of the conventional cell.", "The remaining notes are on the crystal's structure and ground state.", "A crystal with this formula and space group has been made, but this one began from another, predicted structure, and needn't have the same arrangement of atoms."], "values": {"band_gap_eV": 3.69, "gap_type": "indirect", "valence_top_at": "near k = (0.47, 0, 0.12)", "conduction_bottom_at": "near k = (0.39, 0, 0.14)", "least_direct_gap_eV": 3.72, "least_direct_gap_at": "near k = (0.43, 0, 0.14)", "band_gap_with_spin_orbit_eV": 3.46, "least_direct_gap_with_spin_orbit_eV": 3.49}, "structure": {"cell": {"a": 7.124, "b": 11.054, "c": 5.034, "beta": 125.39}, "sites": [["Bi", "4e", 0, 0.1526, 0.25], ["Sb", "4e", 0, 0.5849, 0.25], ["O", "8f", 0.152, 0.2899, 0.6612], ["O", "8f", 0.2064, 0.462, 0.2172]], "relaxed_in": "r²SCAN", "starting_structure": "a calculated one from the Alexandria database"}, "ground_state": {"method": "r²SCAN", "program": "dft", "energy_above_hull_meV_per_atom": 61, "band_gap_eV": 2.94, "band_gap_with_spin_orbit_eV": 2.74, "magnetic_order": "none"}, "notes_on_the_results": {"notes": ["At their nearest, the two edges' k-points lie 0.08 Å⁻¹ apart.", "The remaining notes are on the crystal's structure and ground state.", "The crystal lies 61 meV per atom above another structure of this formula, a measured one (COD 1558107) in space group C2/c too but with its atoms arranged differently."]}, "run_times": {"this_property": ["HSE06 single point with band energies, 2 runs (12 atoms): 12 s (24 k-points, bands at 4 k-points) and 25 s (60 k-points, bands at 8 k-points) on 16 vCPUs (AMD EPYC).", "HSE06+SOC single point with band energies (12 atoms, 24 k-points, bands at 4 k-points): 76 s on 16 vCPUs (AMD EPYC).", "Together these used 30 vCPU-minutes."]}}